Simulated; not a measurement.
{"formula": "Ti2Pd5Pt5", "space_group": "C2/m", "property": "Bader charges", "method": {"name": "r²SCAN, with Bader's analysis of the density", "program": "our DFT code", "known_error": "In our tests on over 100 crystals, our DFT code's and VASP's mean charges of an element differed by 0.01 e in the median, and by about 0.3 e at most, in perchlorates, where our DFT code's match a calculation with all the electrons."}, "notes": ["Sites are numbered by element in the order of the structure's list, and are given only where an element's atoms differ by 0.05 e or more.", "A Bader charge is not an oxidation state: in a salt it's usually smaller, and in an alloy it also counts how the atoms share the space.", "Our own script averages the atoms' charges, and gives any maximum of the density on a bond between two like atoms of a non-metal or metalloid to those atoms.", "Electrons between the atoms, as in an electride, count as an atom's unless the density has a maximum there.", "The values leave out spin–orbit coupling."], "values": {"mean_charges_e": {"Ti": 1.67, "Pd": -0.14, "Pt": -0.53}, "charges_of_unlike_sites_e": {"Pd1": -0.08, "Pd2": -0.14, "Pd3": -0.16, "Pt1": -0.61, "Pt2": -0.54, "Pt3": -0.48}, "mean_basin_volumes_Å3": {"Ti": 9.0, "Pd": 14.9, "Pt": 17.4}}, "structure": {"cell": {"a": 11.714, "b": 3.87, "c": 8.813, "beta": 115.87}, "sites": [["Ti", "4i", 0.0854, 0, 0.7558], ["Pd", "2a", 0, 0, 0], ["Pd", "4i", 0.1654, 0, 0.5007], ["Pd", "4i", 0.2558, 0, 0.2534], ["Pt", "2d", 0, 0.5, 0.5], ["Pt", "4i", 0.333, 0, 0.9984], ["Pt", "4i", 0.4226, 0, 0.748]], "relaxed_in": "r²SCAN", "starting_structure": "a calculated one from the Alexandria database"}, "ground_state": {"method": "r²SCAN", "program": "our DFT code", "energy_above_hull_meV_per_atom": 6, "magnetic_order": "none"}, "run_times": {"this_property": ["Our DFT code, r²SCAN single point with Bader charges (12 atoms, 525 k-points): 22 s on 16 vCPUs (AMD EPYC)."]}}